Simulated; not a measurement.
{"material": "amorphous Si₅₂La₂₅Ba₂₃ oxide", "nominal_atomic_percent": {"Ba": 8.7, "La": 9.45, "O": 62.19, "Si": 19.66}, "how_its_cells_were_made": "The learned potential PET-MAD-S 1.6 cooled 6 melts of about 102 atoms (starting temperature 3700 to 4400 K) at 82 to 96 K/ps, with its pressure corrected to DFT's, to 45% of their starting temperature, and then to 300 K in a few ps. VASP, in r²SCAN+rVV10 without spin, then relaxed each glass's atoms and volume at 0 K. Springs kept the hot anions from pairing. So fast a quench leaves more disorder than a real glass has, and the composition may really crystallise or unmix.", "cells": 6, "density": {"method": "The volume that VASP's r²SCAN+rVV10 gave after the learned potential's quench.", "known_error": "It was 4% from the measured density (root mean square) in 45 oxide glasses and dense films.", "g_per_cm3": 4.26}, "thermal_conductivity": {"method": "Calculated by the harmonic theory of Allen and Feldman, in r²SCAN+rVV10 without spin, by our plane-wave PAW DFT code. That relaxed each cell's atoms again at its volume, to 0.003 eV/Å, and found its force constants by perturbation theory, at 500 eV and Γ. They were interpolated to 4×4×4 wavevectors, with the long-ranged forces of the Born charges. A mode's diffusivity sums its couplings to the others by the heat flux, and we gave that sum's delta function a Gaussian's standard deviation of 1.1 to 1.2 meV, which is four spacings of the lower half of the modes. The modes have Bose–Einstein statistics, and the structure is frozen at every temperature. Anharmonicity, the long free paths of sound waves, any electrons' heat and a film's interfaces are left out.", "known_error": "It usually reads low, and it failed its check on films. For about 55 bulk oxide glasses at room temperature, it gave a median 0.8 of the measured value, and 0.65 to 1.1 for eight in ten. About a quarter of those were measured as diffusivities, which we multiplied by our own heat capacities. For 19 oxide and nitride films the median was 0.8 too, but that range was 0.5 to 1.6, and it predicted the changes between one laboratory's films no better than assuming none. In–Zn and In–Ga–Zn oxides read 0.45 to 0.75, and no oxide of Hf or Zr could be checked. Other temperatures are nearly unchecked, and the cold values can be much lower still, as Si₃N₄'s was at 100 K.", "numerical_tests": "In tests on three to fourteen oxide cells each, other k-points, a higher cutoff or HSE06 moved the value at 300 K by under 2%. Twice the atoms moved Al₂O₃'s by 2%, and SiO₂'s by −1 ± 8%. VASP's force constants, with our own sum, agreed within 3% in two cells.", "cautions": ["Some of these results are doubtful; see the notes after them."], "at_300_k_w_per_m_k": 0.516, "its_standard_error_over_the_cells": 0.01, "by_cell_at_300_k_w_per_m_k": {"1": 0.509, "2": 0.502, "3": 0.539, "4": 0.473, "5": 0.556, "6": 0.518}, "thermal_diffusivity_at_300_k_mm2_per_s": 0.281, "by_temperature_w_per_m_k": {"100 K": 0.316, "150 K": 0.395, "200 K": 0.449, "250 K": 0.487, "300 K": 0.516, "400 K": 0.556, "500 K": 0.581, "600 K": 0.598}, "notes_on_the_results": {"cautions": ["In cells 2, 3 and 6, some interpolated modes away from Γ are imaginary, and are left out."]}}, "minimum_thermal_conductivity": {"method": "Cahill and Pohl's formula, for comparison, with the speeds of sound from Voigt's averages of VASP's r²SCAN+rVV10 elastic constants. For those a learned potential proposed how the ions follow a strain.", "known_error": "For about 75 oxides and nitrides, the value at 300 K was a median 1.0 times the measured one, and 0.7 to 1.6 for eight in ten. Such cells' Young's moduli average about a fifth under the measured ones, so the speeds are probably a tenth low.", "longitudinal_and_transverse_speeds_km_per_s": [4.49, 2.36], "at_300_k_w_per_m_k": 0.75, "at_high_temperature_w_per_m_k": 0.81}, "thermodynamics": {"method": "Our harmonic sums over the same r²SCAN+rVV10 modes of our DFT code, at constant volume.", "known_error": "They weren't checked against measurements. They leave out anharmonicity, expansion, the glass transition and the configurational entropy.", "heat_capacity_j_per_g_k": {"100 K": 0.204, "150 K": 0.284, "200 K": 0.345, "250 K": 0.393, "300 K": 0.431, "400 K": 0.487, "500 K": 0.522, "600 K": 0.546}, "vibrational_entropy_at_300_k_j_per_k_and_mole_of_atoms": 20.6, "zero_point_energy_mev_per_atom": 79.5}, "vibrations": {"method": "Our sums over the same harmonic r²SCAN+rVV10 modes and Allen–Feldman diffusivities of our DFT code, with the cells pooled. A participation ratio is 1 where all atoms share a mode's energy equally.", "known_error": "They weren't checked against measurements. In four cells of various glasses, VASP's wavenumbers agreed within about 5 cm⁻¹ (root mean square). So small a cell describes the lowest band poorly, and overstates a localised mode's participation ratio.", "columns": ["per cent of the modes", "their mean diffusivity in mm²/s", "per cent of the conductivity at 300 K", "their mean participation ratio at Γ", "per cent of the infrared intensity at Γ, by the Born charges of every cell"], "by_wavenumber_per_cm": {"0 to 100": [13.2, 0.507, 33.7, 0.19, 1.4], "100 to 200": [18.6, 0.312, 28.3, 0.35, 7.5], "200 to 300": [13.3, 0.214, 12.9, 0.34, 8.5], "300 to 400": [10.7, 0.187, 8.1, 0.3, 5.6], "400 to 500": [11.8, 0.233, 9.6, 0.37, 12.1], "500 to 600": [6.5, 0.178, 3.6, 0.3, 4.8], "600 to 700": [2.9, 0.051, 0.4, 0.16, 1.7], "700 to 800": [3.2, 0.059, 0.4, 0.13, 3.3], "800 to 900": [4.2, 0.056, 0.3, 0.09, 10.6], "900 to 1000": [9.0, 0.146, 1.5, 0.17, 27.8], "1000 to 1100": [6.0, 0.232, 1.2, 0.14, 15.4], "1100 to 1200": [0.5, 0.143, 0.1, 0.04, 1.4]}}, "dielectric_response": {"method": "Perturbation theory in r²SCAN+rVV10 by our DFT code, on a shifted 2×2×2 mesh, with the ions' part from the harmonic modes at Γ. One soft mode can dominate that part in a cell, so these are medians over every cell.", "known_error": "These weren't themselves checked against measurements. In 356 oxide cells both constants were a median 2% above those of a method in VASP, whose static constant erred by about 25% against measured oxides. That one was 1.6 to 1.8 times too high for five of nine films with much La or Zr, and only 0.4 to 0.6 of the four highest measured constants, those of Nb₂O₅, SrTa₂O₆, LaLuO₃ and a bismuth borate.", "electronic_dielectric_constant": 2.94, "static_dielectric_constant": 11.3, "mean_born_charges_e": {"Ba": 2.65, "La": 3.9, "O": -1.95, "Si": 3.13}}, "run_times": ["r²SCAN+rVV10 relaxation, perturbation theory with a field and Allen–Feldman sums in our DFT code, 6 runs (98 to 103 atoms): 596 to 757 s each on 16 vCPUs (AMD EPYC)."]}